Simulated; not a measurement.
{"formula": "Zr4Co3Rh", "space_group": "Pm", "property": "Bader charges", "method": {"name": "r²SCAN, with Bader's analysis of the density", "program": "our DFT code", "known_error": "In our tests on over 100 crystals, our DFT code's and VASP's mean charges of an element differed by 0.01 e in the median, and by about 0.3 e at most, in perchlorates, where our DFT code's match a calculation with all the electrons."}, "notes": ["Sites are numbered by element in the order of the structure's list, and are given only where an element's atoms differ by 0.05 e or more.", "A Bader charge is not an oxidation state: in a salt it's usually smaller, and in an alloy it also counts how the atoms share the space.", "Our own script averages the atoms' charges, and gives any maximum of the density on a bond between two like atoms of a non-metal or metalloid to those atoms.", "Electrons between the atoms, as in an electride, count as an atom's unless the density has a maximum there.", "The remaining notes are on the crystal's structure and ground state.", "r²SCAN puts the magnetic metals Cr, Fe and Co too low in energy beside many of their compounds, so one that has been made can seem unstable, most of all where that element is among its competing phases.", "r²SCAN can give a metal moments that are too large, or that the real one lacks, and can choose the wrong order."], "structure": {"cell": {"a": 5.133, "b": 4.313, "c": 6.047, "beta": 90.83}, "sites": [["Zr", "1a", 0, 0, 0], ["Zr", "1a", 0.2354, 0, 0.5149], ["Zr", "1b", 0.507, 0.5, 0.1501], ["Zr", "1b", 0.7204, 0.5, 0.6593], ["Co", "1a", 0.5223, 0, 0.8788], ["Co", "1a", 0.7, 0, 0.3801], ["Co", "1b", 0.2045, 0.5, 0.7863], ["Rh", "1b", 0.0252, 0.5, 0.2868]], "relaxed_in": "r²SCAN", "starting_structure": "a calculated one from the Open Quantum Materials Database"}, "values": {"mean_charges_e": {"Zr": 1.4, "Co": -1.3, "Rh": -1.7}, "charges_of_unlike_sites_e": {"Co1": -1.4, "Co2": -1.21, "Co3": -1.29}, "mean_basin_volumes_Å3": {"Zr": 14.4, "Co": 18.0, "Rh": 22.1}}, "ground_state": {"method": "r²SCAN", "program": "our DFT code", "energy_above_hull_meV_per_atom": 104, "magnetic_order": "ferrimagnetic"}, "run_times": {"this_property": ["Our DFT code, r²SCAN single point with Bader charges (8 atoms, 640 k-points, spin-polarised): 2.7 min on 16 vCPUs (AMD EPYC)."]}}